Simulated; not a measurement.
{"formula": "CaSi2B2O8", "space_group": "Pnma", "property": "relaxed structure and ground state", "method": {"name": "BLYP", "program": "dft", "in_general": "The crystal is relaxed with density functional theory in a plane-wave PAW code, using BLYP, a GGA functional, with spin. DFT starts from a learned potential's guess (PET-MAD or PET-OMat) where that lies near the starting structure, and from the starting structure too where the guess goes far. A few collinear magnetic orders are tried wherever a moment survives, and the relaxation keeps the starting symmetry unless such an order lowers it. All this is at 0 K, for perfectly ordered crystals, without zero-point energy, spin–orbit coupling, a Hubbard U or long-range dispersion forces."}, "structure": {"cell": {"a": 8.225, "b": 7.849, "c": 8.911}, "sites": [["Ca", "4c", 0.1098, 0.25, 0.0758], ["Si", "8d", 0.0563, 0.0552, 0.6923], ["B", "8d", 0.2379, 0.0794, 0.4177], ["O", "4c", 0.3107, 0.25, 0.4263], ["O", "4c", 0.4923, 0.25, 0.8329], ["O", "8d", 0.0981, 0.0761, 0.3131], ["O", "8d", 0.13, 0.04, 0.8635], ["O", "8d", 0.1924, 0.0031, 0.5661]], "relaxed_in": "BLYP", "starting_structure": "a measured one from the Crystallography Open Database", "before_relaxation": {"space_group": "Pnma", "cell": {"a": 8.037, "b": 7.722, "c": 8.757}, "sites": [["Ca", "4c", 0.1145, 0.25, 0.0765], ["Si", "8d", 0.0533, 0.0557, 0.6925], ["B", "8d", 0.2411, 0.0794, 0.4192], ["O", "4c", 0.3162, 0.25, 0.4282], ["O", "4c", 0.4863, 0.25, 0.836], ["O", "8d", 0.1004, 0.0782, 0.3135], ["O", "8d", 0.1263, 0.0423, 0.865], ["O", "8d", 0.1929, 0.0032, 0.568]]}}, "values": {"volume_Å3_per_atom": 11.06, "density_g_per_cm3": 2.84, "formation_energy_eV_per_atom": -2.837, "band_gap_eV": 5.66, "least_direct_gap_eV": 5.66, "magnetic_order": "none"}, "measured": ["Measured at 298 K: a = 8.037 Å, b = 7.722 Å and c = 8.757 Å (Sugiyama and Takéuchi, Zeitschrift für Kristallographie 173, 293, 1985; COD 9011472). The relaxed volume is 5.8% larger. In the measured cell, the relaxed fractional coordinates put every atom within 0.06 Å of its measured place."], "notes_on_the_results": {"notes": ["Relaxed CaSi₂B₂O₈: space group Pnma, 52 atoms in the primitive cell, 11.06 Å³ per atom, 2.84 g/cm³", "Neighbours: Ca has 7 O at 2.46 to 2.57 Å [2 more O at 3.06 Å]. Si has 4 O (1 at 1.63, 2 at 1.64 and 1 at 1.65 Å) [SiO₄ tetrahedron, angles 105 to 112°]. B has 4 O at 1.47 to 1.51 Å. O1 has 2 B at 1.47 Å (131° apart) and 1 Ca at 2.46 Å. O2 has 2 Si at 1.63 Å (139° apart). O3, O4 and O5 have 1 B at 1.48 to 1.51 Å, 1 Si at 1.64 to 1.65 Å (B–O–Si 127 to 133°) and 1 Ca at 2.51 to 2.57 Å. The shortest Si–Si distance is 3.06 Å and Ca–Si 3.45 Å.", "Formation energy: −2.837 eV per atom, from fcc Ca (space group Fm-3m), Si (space group Fd-3m), α-rhombohedral B (space group R-3m) and O₂ molecules.", "Magnetism: no moments survive from a start with parallel spins.", "Band gap (BLYP): 5.66 eV, direct, at Γ."]}, "run_times": {"this_calculation": ["The learned potential PET-MAD, first guess at the structure, which DFT may not use (52 atoms): 14 s on 4 vCPUs (Intel Xeon).", "BLYP single point, 2 runs (52 atoms): 10 s (72 k-points) and 18 s (3×3×3 k-mesh, spin-polarised) on 16 vCPUs (AMD EPYC).", "BLYP relaxation (52 atoms, 3×3×3 k-mesh, 7 steps): 29 s on 16 vCPUs (Intel Xeon).", "BLYP single point with band energies (52 atoms, 3×3×3 k-mesh, bands at 42 k-points): 16 s on 16 vCPUs (AMD EPYC).", "BLYP single point with band energies (52 atoms, 3×3×3 k-mesh, bands at 4 k-points): 15 s on 4 vCPUs (AMD EPYC).", "Together these used 21 vCPU-minutes."]}}